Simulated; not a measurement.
{"formula": "Mg(NH3)2Cl2", "space_group": "C2/m", "property": "spin–orbit splittings at the band edges", "method": {"name": "r²SCAN with spin–orbit coupling", "program": "dft", "known_error": "In our tests on 11 semiconductors with no atom heavier than tellurium, r²SCAN's split-off energies were typically 5% under the measured ones (in Carrier and Wei, arXiv:cond-mat/0403409), while its gaps are usually too narrow, and its spin splittings have had only one test against measurement (Sakano et al., arXiv:1205.3005)."}, "notes": ["The bands, and so the gap, were made self-consistent with spin–orbit coupling, with no atom moved.", "The crystal has an inversion, which with time reversal keeps every level twofold, so no band's spins are split.", "The remaining notes are on the crystal's structure and ground state.", "The gap in r²SCAN+rVV10 is typically 20 to 30% too narrow, by our tests."], "structure": {"cell": {"a": 8.066, "b": 8.049, "c": 3.724, "beta": 90.97}, "sites": [["Mg", "2a", 0, 0, 0], ["N", "4i", 0.2654, 0, 0.0079], ["H", "4i", 0.316, 0, 0.7599], ["H", "8j", 0.1851, 0.3989, 0.8645], ["Cl", "4h", 0, 0.2162, 0.5]], "relaxed_in": "r²SCAN+rVV10", "starting_structure": "a calculated one from the Materials Project"}, "values": {"r²SCAN_gap_without_the_coupling_eV": 5.57, "r²SCAN_gap_with_the_coupling_eV": 5.57, "valence_top_at": "Γ", "conduction_bottom_at": "Γ", "valence_spin_splitting_meV": 0, "valence_spin_splitting_coefficient_α_eV_Å": 0, "conduction_spin_splitting_meV": 0, "conduction_spin_splitting_coefficient_α_eV_Å": 0}, "ground_state": {"method": "r²SCAN+rVV10", "program": "dft", "energy_above_hull_meV_per_atom": 0, "magnetic_order": "none"}, "notes_on_the_results": {"notes": ["Without the coupling, neither edge is a threefold level that lies clear of the other bands, so no split-off energy is given.", "The remaining notes are on the crystal's structure and ground state.", "The crystal's relaxation began in space group C2 with 11 atoms in the primitive cell, and ended within 0.03 Å of the higher symmetry of space group C2/m."]}, "run_times": {"this_property": ["r²SCAN single point, 2 runs (11 atoms): 6 s (72 k-points) and 12 s (320 k-points) on 4 vCPUs (Intel Xeon).", "r²SCAN single point with band energies, 2 runs (11 atoms, 72 k-points): 7 s (bands at 5 k-points) and 11 s (bands at 151 k-points) on 4 vCPUs (Intel Xeon).", "r²SCAN+SOC single point with band energies (11 atoms, 72 k-points, with a search for the band edges over many further k-points): 9 s on 16 vCPUs (Intel Xeon).", "Together these used 4.8 vCPU-minutes."]}}